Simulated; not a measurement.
{"material": "amorphous AlYO₃ on GaN", "family": "amorphous insulators on GaN and silicon carbide", "design": {"channel": "GaN", "host": "Y", "guest": "Al", "share": 0.5, "nitrogen": 0}, "what": "one cell of amorphous AlYO₃", "formula": "Al22Y22O66", "method": "Quenched from the melt with the learned potential PET-MAD, which also gave the vibrations, and relaxed with its cell in r²SCAN (our DFT code). The gap with vibrations is from one snapshot, so its difference from the gap at rest is noisy. A gap is at Γ. It passes over one filled level for every 20 anions, and up to as many empty ones that are spread over fewer than ten atoms. The optical permittivity is from r²SCAN in VASP.", "check_against_measurements": {"summary": "Barriers for holes were compared with 18 photoemission values from three groups, mostly of simple oxides on GaN. A change of insulator within one group's values was 0.63 eV off, against 1.03 eV for predicting no change, but among the metal oxides alone it was hardly better than predicting no change. Barriers for electrons failed the same check (1.6 eV off, no better than no change), and oxynitrides, the interface's own dipole and the other properties are unchecked.", "properties": {"barrier for holes": {"bar": "missed, with an error in a change of 0.63 eV, where 0.5 was allowed and predicting no change gives 1.03", "least_change_taken_as_resolved": "0.65 eV"}}, "failed": {"barrier for electrons": "an error in a change of 1.63 eV, against a bar of 0.50 and 1.60 for predicting no change"}}, "known_limit": "Against 12 measured cases on GaN and SiC, ten of this method's conduction edges were within about 0.8 eV, as often high as low. MgO's was about 3 eV too low, and that of an oxide of Al and Ti 1.5 eV too high. So a change in the barrier for electrons between insulators was no better than predicting none.", "caveats": ["By our own rule, a cell is partly crystallised if its cations' strongest Bragg peak is over half a perfect crystal's. Glassy ones have 0.15 to 0.4 of it, and some lie between.", "The hybrid's gaps of these glasses can miss those of real films by about 2 eV either way. Silica's is 9.9 eV against a measured 8.9 (Afanas'ev and Stesmans, 2000), and MgO's barriers on GaN are 2.3 eV for holes and 0.1 for electrons, against a measured 1.2 and 2.8 (Supardan and colleagues, 2019)."], "quench_ps": 13.8, "partly_crystallised": false, "density_g_cm3": 4.142, "optical_permittivity_zz": 3.272, "gap_ev": {"r2scan": 4.313, "hse06": 5.343, "dielectric_dependent_pbe0": 6.596, "dielectric_dependent_pbe0_with_vibrations": 6.245}, "cations": {"Al": {"anions_around": 4.273, "median_bond_angstrom": 1.781}, "Y": {"anions_around": 6.636, "median_bond_angstrom": 2.318}}, "largest_force_left_ev_angstrom": 0.027, "structure_from_learned_potential": {"lattice_angstrom": [[11.319, 0.0, 0.0], [0.0, 11.319, 0.0], [0.0, 0.0, 11.319]], "sites_fractional": [["O", 0.8105, 0.7824, 0.2953], ["Al", 0.7287, 0.8135, 0.9399], ["O", 0.5109, 0.9123, 0.0098], ["O", 0.1637, 0.572, 0.2276], ["Al", 0.7107, 0.4203, 0.1817], ["O", 0.7026, 0.6477, 0.6636], ["Al", 0.071, 0.7978, 0.5604], ["O", 0.3173, 0.0824, 0.9966], ["O", 0.2369, 0.2028, 0.2362], ["Y", 0.5043, 0.5437, 0.0494], ["O", 0.3421, 0.9212, 0.6169], ["Y", 0.7066, 0.5691, 0.834], ["O", 0.1901, 0.0362, 0.8125], ["Y", 0.9838, 0.5383, 0.1628], ["O", 0.9903, 0.609, 0.3649], ["O", 0.4193, 0.5025, 0.5961], ["O", 0.6567, 0.8841, 0.8217], ["Y", 0.109, 0.444, 0.8743], ["Al", 0.1793, 0.9982, 0.9723], ["O", 0.4916, 0.0535, 0.7658], ["O", 0.0419, 0.8492, 0.4062], ["Al", 0.9619, 0.7519, 0.3183], ["Al", 0.9593, 0.5622, 0.6086], ["O", 0.7936, 0.5306, 0.2468], ["Y", 0.6978, 0.0652, 0.892], ["O", 0.0531, 0.0935, 0.9958], ["O", 0.5109, 0.5118, 0.8503], ["O", 0.4168, 0.0158, 0.2016], ["Al", 0.2489, 0.1877, 0.3951], ["Y", 0.3233, 0.6644, 0.6654], ["O", 0.3207, 0.7773, 0.2608], ["O", 0.6448, 0.4247, 0.6708], ["Y", 0.0201, 0.0461, 0.431], ["O", 0.841, 0.4828, 0.5435], ["O", 0.2671, 0.4708, 0.4064], ["Y", 0.9744, 0.2176, 0.133], ["O", 0.4275, 0.2898, 0.7182], ["Y", 0.2474, 0.3837, 0.5873], ["O", 0.6968, 0.4558, 0.0299], ["Al", 0.6436, 0.2054, 0.1658], ["O", 0.4282, 0.7199, 0.4837], ["Al", 0.8155, 0.3467, 0.9778], ["Y", 0.9544, 0.3452, 0.4468], ["O", 0.2401, 0.5101, 0.7411], ["O", 0.1213, 0.2275, 0.474], ["O", 0.62, 0.704, 0.9688], ["O", 0.3909, 0.7082, 0.0272], ["Y", 0.7745, 0.8352, 0.6669], ["Al", 0.2084, 0.9363, 0.6969], ["O", 0.0226, 0.36, 0.2596], ["O", 0.0957, 0.9572, 0.5909], ["O", 0.8384, 0.7349, 0.866], ["O", 0.1855, 0.6971, 0.4989], ["Al", 0.4864, 0.7831, 0.9262], ["Y", 0.4509, 0.5433, 0.3802], ["O", 0.5921, 0.8737, 0.5956], ["O", 0.375, 0.2453, 0.4591], ["O", 0.7839, 0.2806, 0.1409], ["O", 0.5866, 0.869, 0.3484], ["O", 0.8326, 0.0315, 0.7339], ["O", 0.0767, 0.4818, 0.5321], ["O", 0.5765, 0.1447, 0.0417], ["Y", 0.2875, 0.851, 0.4281], ["Al", 0.1413, 0.5694, 0.4001], ["O", 0.8129, 0.4099, 0.837], ["O", 0.6397, 0.1621, 0.5741], ["Al", 0.4821, 0.9126, 0.6991], ["Y", 0.2013, 0.7318, 0.1078], ["Al", 0.6906, 0.5314, 0.5493], ["O", 0.1621, 0.7849, 0.7104], ["O", 0.0064, 0.7517, 0.1687], ["O", 0.8664, 0.1717, 0.4468], ["O", 0.7841, 0.9266, 0.0278], ["O", 0.6613, 0.6573, 0.4444], ["O", 0.1349, 0.2744, 0.7681], ["Al", 0.4924, 0.4366, 0.7168], ["Y", 0.9857, 0.1447, 0.8034], ["Al", 0.5439, 0.181, 0.6999], ["Y", 0.0292, 0.7151, 0.8405], ["O", 0.9618, 0.3899, 0.026], ["O", 0.403, 0.4835, 0.195], ["O", 0.2469, 0.3518, 0.9915], ["Y", 0.2954, 0.2192, 0.8589], ["O", 0.9905, 0.5457, 0.7579], ["O", 0.1053, 0.8568, 0.9539], ["O", 0.1805, 0.9506, 0.1326], ["O", 0.6531, 0.2285, 0.7978], ["O", 0.5874, 0.338, 0.2267], ["Al", 0.5695, 0.7822, 0.4753], ["Al", 0.2663, 0.0478, 0.2145], ["Al", 0.7537, 0.324, 0.726], ["Y", 0.7534, 0.9746, 0.3367], ["O", 0.6439, 0.1216, 0.2922], ["O", 0.4312, 0.7887, 0.7842], ["O", 0.8489, 0.1936, 0.9411], ["O", 0.6056, 0.4387, 0.4436], ["O", 0.5796, 0.6441, 0.2185], ["O", 0.8221, 0.9659, 0.5143], ["Al", 0.7147, 0.6578, 0.2971], ["Al", 0.4558, 0.0481, 0.0553], ["O", 0.946, 0.7237, 0.6117], ["O", 0.9338, 0.0429, 0.2413], ["Al", 0.7995, 0.1138, 0.5868], ["Y", 0.4876, 0.8205, 0.19], ["Y", 0.2432, 0.3949, 0.1861], ["Y", 0.5634, 0.2552, 0.4157], ["O", 0.8686, 0.2439, 0.6608], ["Y", 0.9679, 0.9241, 0.0909], ["O", 0.096, 0.6048, 0.9889], ["O", 0.2289, 0.0311, 0.3713]]}, "structure_after_r2scan": {"lattice_angstrom": [[11.227, -0.107, 0.094], [-0.107, 11.363, -0.143], [0.094, -0.143, 11.332]], "sites_fractional": [["O", 0.8114, 0.7862, 0.2946], ["Al", 0.7301, 0.8164, 0.9406], ["O", 0.5088, 0.9128, 0.0065], ["O", 0.1656, 0.5713, 0.2275], ["Al", 0.7049, 0.4211, 0.1833], ["O", 0.7029, 0.6455, 0.6653], ["Al", 0.0724, 0.7987, 0.5596], ["O", 0.3164, 0.0845, 0.9957], ["O", 0.2432, 0.2028, 0.2399], ["Y", 0.5034, 0.5453, 0.0459], ["O", 0.3459, 0.9251, 0.6173], ["Y", 0.7129, 0.57, 0.834], ["O", 0.1885, 0.0379, 0.8139], ["Y", 0.9844, 0.5364, 0.164], ["O", 0.9901, 0.6107, 0.3653], ["O", 0.4209, 0.5002, 0.5985], ["O", 0.6586, 0.8808, 0.8227], ["Y", 0.1027, 0.4435, 0.873], ["Al", 0.1779, 0.999, 0.9737], ["O", 0.4971, 0.0522, 0.771], ["O", 0.0442, 0.849, 0.4076], ["Al", 0.962, 0.7516, 0.3198], ["Al", 0.9588, 0.5624, 0.6069], ["O", 0.7922, 0.5329, 0.2448], ["Y", 0.6956, 0.0656, 0.8914], ["O", 0.0484, 0.0896, 0.9954], ["O", 0.5138, 0.5129, 0.8493], ["O", 0.4171, 0.016, 0.1994], ["Al", 0.251, 0.1889, 0.3971], ["Y", 0.3242, 0.6644, 0.6609], ["O", 0.3209, 0.7833, 0.257], ["O", 0.648, 0.421, 0.6692], ["Y", 0.0218, 0.0436, 0.4326], ["O", 0.8414, 0.4808, 0.5404], ["O", 0.2668, 0.4708, 0.4045], ["Y", 0.9675, 0.2158, 0.1291], ["O", 0.4297, 0.2882, 0.7221], ["Y", 0.2446, 0.3854, 0.5873], ["O", 0.6929, 0.4543, 0.0321], ["Al", 0.6381, 0.2054, 0.1684], ["O", 0.4277, 0.7165, 0.4798], ["Al", 0.8122, 0.3466, 0.9783], ["Y", 0.9546, 0.3401, 0.447], ["O", 0.2342, 0.5151, 0.7403], ["O", 0.1203, 0.2276, 0.4748], ["O", 0.6206, 0.7057, 0.9693], ["O", 0.391, 0.7072, 0.0248], ["Y", 0.7754, 0.8339, 0.6657], ["Al", 0.2095, 0.9385, 0.6968], ["O", 0.0225, 0.357, 0.2592], ["O", 0.0961, 0.9583, 0.5935], ["O", 0.8423, 0.7374, 0.8691], ["O", 0.1868, 0.699, 0.4959], ["Al", 0.4875, 0.7817, 0.9227], ["Y", 0.4534, 0.5385, 0.3758], ["O", 0.5934, 0.8705, 0.5969], ["O", 0.375, 0.2497, 0.4643], ["O", 0.7788, 0.2826, 0.141], ["O", 0.5838, 0.8712, 0.35], ["O", 0.8312, 0.0326, 0.7328], ["O", 0.0766, 0.4829, 0.5294], ["O", 0.5747, 0.146, 0.0413], ["Y", 0.2924, 0.8526, 0.4274], ["Al", 0.1416, 0.5698, 0.3982], ["O", 0.8144, 0.4093, 0.8391], ["O", 0.6392, 0.1586, 0.5756], ["Al", 0.4829, 0.9126, 0.7005], ["Y", 0.2018, 0.7321, 0.106], ["Al", 0.6918, 0.5315, 0.5484], ["O", 0.1636, 0.7874, 0.7075], ["O", 0.0079, 0.7494, 0.1701], ["O", 0.8629, 0.166, 0.4444], ["O", 0.7822, 0.9314, 0.0301], ["O", 0.6649, 0.66, 0.4455], ["O", 0.1348, 0.2739, 0.7666], ["Al", 0.4946, 0.4357, 0.716], ["Y", 0.9866, 0.1411, 0.8036], ["Al", 0.5452, 0.1801, 0.704], ["Y", 0.0328, 0.713, 0.8388], ["O", 0.9595, 0.3897, 0.027], ["O", 0.4032, 0.4819, 0.1908], ["O", 0.2389, 0.3518, 0.992], ["Y", 0.2927, 0.2205, 0.8604], ["O", 0.9853, 0.5447, 0.7558], ["O", 0.1081, 0.8551, 0.9538], ["O", 0.1773, 0.9538, 0.133], ["O", 0.6559, 0.2289, 0.7996], ["O", 0.5821, 0.3367, 0.233], ["Al", 0.5698, 0.782, 0.4731], ["Al", 0.2667, 0.0478, 0.2167], ["Al", 0.7566, 0.3237, 0.7256], ["Y", 0.7542, 0.981, 0.3387], ["O", 0.6428, 0.1227, 0.2925], ["O", 0.4294, 0.7889, 0.7826], ["O", 0.8488, 0.1945, 0.9407], ["O", 0.6076, 0.4402, 0.4428], ["O", 0.5793, 0.6459, 0.2199], ["O", 0.8247, 0.9637, 0.5146], ["Al", 0.7154, 0.6602, 0.2962], ["Al", 0.4534, 0.0477, 0.0528], ["O", 0.9471, 0.7227, 0.6125], ["O", 0.9356, 0.042, 0.2423], ["Al", 0.7991, 0.1115, 0.5874], ["Y", 0.4909, 0.8226, 0.1869], ["Y", 0.2409, 0.3921, 0.1871], ["Y", 0.5652, 0.255, 0.4214], ["O", 0.8713, 0.2429, 0.6582], ["Y", 0.9665, 0.9188, 0.0935], ["O", 0.0937, 0.6047, 0.9879], ["O", 0.2311, 0.032, 0.3736]]}, "run_times": ["r²SCAN and HSE06 on the channel's crystal in our DFT code (4 atoms): 11 s on 16 vCPUs (Intel Xeon).", "melt, quench and vibrations of the glass with PET-MAD, 6 runs (110 atoms): 1,494 to 2,301 s each on 4 vCPUs (AMD EPYC).", "r²SCAN relaxation of the glass in our DFT code, 6 runs (110 atoms): 90 to 662 s each on 16 vCPUs (AMD EPYC, Intel Xeon).", "levels of the glass in our DFT code, once with HSE06 and twice with dielectric-dependent PBE0, 6 runs (110 atoms): 173 to 328 s each on 16 vCPUs (AMD EPYC, Intel Xeon).", "melt and quench of the insulator on the channel with PET-MAD, 10 runs (292 atoms): 1,172 to 1,667 s each on 16 vCPUs (AMD EPYC).", "r²SCAN relaxation of the stack in our DFT code, 10 runs (382 atoms): 294 to 657 s each on 16 vCPUs (AMD EPYC, Intel Xeon)."]}